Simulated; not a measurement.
{"formula": "NiCrTiS4", "space_group": "Imma", "property": "orbital make-up of the electronic states", "method": {"name": "r²SCAN, with Löwdin's projections of the states", "program": "our DFT code", "known_error": "In our tests on 61 crystals, our DFT code and VASP agreed within 0.05 eV on a centre and 1 point on a share nine times in ten, but another choice of orbitals often changes a share by 10 to 60% of itself, and typically moves a centre by 0.1 eV, or by 0.3 for an early metal's d and 0.7 for a metal's p."}, "notes": ["Our DFT code projects the states on free atoms' orbitals, made orthogonal by Löwdin's method, and our own script averages over energy, so counts and shares are approximate.", "A shell's centre is the mean energy of the middle 80% of its filled states, over all its element's atoms, and its marks are the means around their 10% and 90% points. Its count includes its share of the bonds, so a formally empty shell has one too.", "Energies are from the Fermi level, and states are counted down to −12 eV, or −17 for Cr 3d, Ti 3d and S 3p. A shell may have gaps between its marks, so its centre is a mean and needn't be a level. Weight in a distant band can pull a mark far out, and the centre too.", "Densities of states are of both spins, and are converged to about 5%, except beside narrow peaks and in dips. Those at the Fermi level are averaged over about 0.1 eV, so beside a steep edge they take in its tail.", "The rest of the states lies in shells that aren't named, such as most elements' outer s, or in no orbital, as between the atoms. Most metals' empty p shells aren't projected on, so their neighbours' counts and shares take in part of that weight.", "The remaining notes are on the crystal's structure and ground state.", "Without a U, r²SCAN can turn an insulating sulfide or selenide with moments into a metal, as r²SCAN did GaV₄S₈ in our tests, though most such metals had no gap in HSE06 either.", "r²SCAN can give a metal moments that are too large, or that the real one lacks, and can choose the wrong order."], "values": {"filled_shells": {"Ni 3d": {"electrons_per_atom": 8.7, "centre_eV": -2.1, "lower_mark_eV": -4.6, "upper_mark_eV": -0.7}, "Cr 3d": {"electrons_per_atom": 4.7, "centre_eV": -2.85, "lower_mark_eV": -6.2, "upper_mark_eV": -1.3}, "Ti 3d": {"electrons_per_atom": 2.6, "centre_eV": -3.42, "lower_mark_eV": null, "upper_mark_eV": -0.7}, "S 3p": {"electrons_per_atom": 4.7, "centre_eV": -4.06, "lower_mark_eV": -5.9, "upper_mark_eV": -1.7}}, "states_at_the_fermi_level_per_eV_per_atom": 0.12, "mean_states_per_eV_per_atom_in_ranges_from_the_fermi_level": {"−1.5 to 0 eV": 0.57, "−0.3 to 0 eV": 0.17, "0 to 0.3 eV": 0.27, "0 to 1.5 eV": 0.66}, "shares_at_the_fermi_level_percent": {"Ni 3d": 36, "Ti 3d": 25, "S 3p": 22, "Cr 3d": 10, "the rest": 7}, "states_at_the_fermi_level_per_eV_per_atom_of_its_element": {"Ni 3d": 0.29, "Cr 3d": 0.08, "Ti 3d": 0.2, "S 3p": 0.044}}, "structure": {"cell": {"a": 7.074, "b": 7.109, "c": 9.53}, "sites": [["Ni", "4e", 0, 0.25, 0.6192], ["Cr", "4a", 0, 0, 0], ["Ti", "4c", 0.25, 0.25, 0.25], ["S", "8h", 0, 0.0125, 0.2528], ["S", "8i", 0.2285, 0.25, -0.0047]], "relaxed_in": "r²SCAN", "starting_structure": "a calculated one, made by putting other elements into a structure from the Materials Project or the Crystallography Open Database and relaxing it with the learned potential PET-OMat"}, "ground_state": {"method": "r²SCAN", "program": "our DFT code", "energy_above_hull_meV_per_atom": 4, "magnetic_order": "ferrimagnetic"}, "notes_on_the_results": {"notes": ["Part of Ti 3d lies far down, among the s bands, which pull its lower mark down to −8.4 eV, so that isn't given as a value.", "Within 1.5 eV of the Fermi level the density of states, per eV and atom and averaged over about 0.1 eV, is highest (1.07) at the lower end of that range. Within 1.5 eV of the Fermi level it is lowest (0.11) at −0.05 eV."]}, "run_times": {"this_property": ["Our DFT code, r²SCAN single point with density of states (14 atoms, 7×7×7 k-mesh, 13×13×13 k-mesh for the density of states, spin-polarised): 1.8 min on 16 vCPUs (AMD EPYC)."]}}